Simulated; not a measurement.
{"formula": "MoNiIr2", "space_group": "Pmmn", "property": "orbital make-up of the electronic states", "method": {"name": "r²SCAN, with Löwdin's projections of the states", "program": "our DFT code", "known_error": "In our tests on 61 crystals, our DFT code and VASP agreed within 0.05 eV on a centre and 1 point on a share nine times in ten, but another choice of orbitals often changes a share by 10 to 60% of itself, and typically moves a centre by 0.1 eV, or by 0.3 for an early metal's d and 0.7 for a metal's p."}, "notes": ["Our DFT code projects the states on free atoms' orbitals, made orthogonal by Löwdin's method, and our own script averages over energy, so counts and shares are approximate.", "A shell's centre is the mean energy of the middle 80% of its filled states, over all its element's atoms, and its marks are the means around their 10% and 90% points. Its count includes its share of the bonds, so a formally empty shell has one too.", "Energies are from the Fermi level, and states are counted down to −12 eV, or −17 for Mo 4d. A shell may have gaps between its marks, so its centre is a mean and needn't be a level. Weight in a distant band can pull a mark far out, and the centre too.", "Densities of states are of both spins, and are converged to about 5%, except beside narrow peaks and in dips. Those at the Fermi level are averaged over about 0.1 eV, so beside a steep edge they take in its tail.", "The rest of the states lies in shells that aren't named, such as most elements' outer s, or in no orbital, as between the atoms. Most metals' empty p shells aren't projected on, so their neighbours' counts and shares take in part of that weight.", "These states are calculated without spin–orbit coupling, which would split Ir 5d."], "values": {"filled_shells": {"Mo 4d": {"electrons_per_atom": 5.2, "centre_eV": -3.54, "lower_mark_eV": -6.3, "upper_mark_eV": -1.0}, "Ni 3d": {"electrons_per_atom": 8.8, "centre_eV": -2.13, "lower_mark_eV": -4.4, "upper_mark_eV": -0.7}, "Ir 5d": {"electrons_per_atom": 7.9, "centre_eV": -3.72, "lower_mark_eV": -6.1, "upper_mark_eV": -1.0}}, "states_at_the_fermi_level_per_eV_per_atom": 0.67, "mean_states_per_eV_per_atom_in_ranges_from_the_fermi_level": {"−1.5 to 0 eV": 1.05, "−0.3 to 0 eV": 0.87, "0 to 0.3 eV": 0.67, "0 to 1.5 eV": 0.77}, "shares_at_the_fermi_level_percent": {"Ir 5d": 46, "Ni 3d": 31, "Mo 4d": 15, "the rest": 7}, "states_at_the_fermi_level_per_eV_per_atom_of_its_element": {"Mo 4d": 0.4, "Ni 3d": 0.83, "Ir 5d": 0.62}}, "structure": {"origin_choice": 2, "cell": {"a": 4.278, "b": 5.43, "c": 4.678}, "sites": [["Mo", "2a", 0.25, 0.25, 0.1613], ["Ni", "2b", 0.25, 0.75, 0.1643], ["Ir", "4e", 0.25, 0.0048, 0.6777]], "relaxed_in": "r²SCAN", "starting_structure": "a calculated one from the Alexandria database"}, "ground_state": {"method": "r²SCAN", "program": "our DFT code", "energy_above_hull_meV_per_atom": 0, "magnetic_order": "none"}, "notes_on_the_results": {"notes": ["Within 1.5 eV of the Fermi level the density of states, per eV and atom and averaged over about 0.1 eV, is highest (1.61) at −1.40 eV. Within 1.5 eV of the Fermi level it is lowest (0.45) at +0.50 eV."]}, "run_times": {"this_property": ["Our DFT code, r²SCAN single point with density of states (8 atoms, 448 k-points, 2,520-point k-mesh for the density of states): 22 s on 16 vCPUs (AMD EPYC)."]}}